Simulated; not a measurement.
{"formula": "Eu(SCN)2", "space_group": "C2/c", "property": "Mössbauer parameters", "of": {"nucleus": "151Eu"}, "method": {"name": "r²SCAN", "program": "dft", "known_error": "In our tests its isomer shifts missed 26 measured ones by 1.3 mm/s on average, of a range of 14."}, "notes": ["The parameters are for atoms at rest. Velocities are for the γ ray of 21.54 keV. The coupling is eQVzz, for the ground level's tabulated quadrupole moment Q of +903 mb (Stone, IAEA, INDC(NDS)-0833, 2021).", "The isomer shift is against EuF₃, from the density at the nucleus by a straight line that is fitted to the measured shifts of 26 sites. It spreads the shifts of Eu(II) about half as widely again as they are measured. For Eu(III) it has held only in oxides and a fluoride. Beside Cl and Br, r²SCAN left that ion partly divalent, and its shift 4 mm/s too low. We haven't compared this nucleus's calculated couplings with measured ones.", "Spin–orbit coupling is left out, which can move the gradients at and beside Eu. In our tests it moved some heavy elements' by next to nothing, and Bi's in Bi₂Se₃ by over half.", "The gradients are those of the magnetic state, whose order, uneven filling of the orbitals or slight distortion can give a site a gradient or an asymmetry that the structure's symmetry forbids.", "Where the asymmetry is near 1, the signs and Vzz's axis say little.", "The remaining notes are on the crystal's structure and ground state.", "r²SCAN can make the volume of a compound of divalent Eu 5% too small.", "r²SCAN puts europium's filled 4f states too high, so the real gap may be much wider than r²SCAN's.", "r²SCAN can choose the wrong magnetic order, or give one to a crystal that really has none."], "values": {"sites": {"Eu": {"isomer_shift_mm_per_s": -13.5, "quadrupole_coupling_mm_per_s": 15.43, "Vzz_1e21_V_per_m2": 12.3, "asymmetry": 0.9, "Vzz_axis": "at 86° to its shortest bond (to N)"}}}, "structure": {"cell": {"a": 9.819, "b": 6.549, "c": 8.029, "beta": 90.67}, "sites": [["Eu", "4e", 0, 0.0933, 0.25], ["C", "8f", 0.1178, 0.361, 0.8963], ["N", "8f", 0.0579, 0.2183, 0.9477], ["S", "8f", 0.2021, 0.4467, 0.3228]], "relaxed_in": "r²SCAN", "starting_structure": "a measured one from the Crystallography Open Database"}, "ground_state": {"method": "r²SCAN", "program": "dft", "energy_above_hull_meV_per_atom": 199, "magnetic_order": "ferromagnetic"}, "notes_on_the_results": {"notes": ["No hyperfine field is given, since in our tests at Eu and Gd its contact part was 3 to 8 times the whole measured field."]}, "run_times": {"this_property": ["r²SCAN single point with electric field gradients (14 atoms, 192 k-points, spin-polarised): 27 s on 16 vCPUs (AMD EPYC)."]}}